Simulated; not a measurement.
{"formula": "BaIn2O4", "space_group": "P2_1/c", "property": "the band gap in LAK, TASK, mTASK or HLE17, semilocal stand-ins for a hybrid", "method": {"name": "a meta-GGA made for gaps, starting from the crystal as relaxed in r²SCAN", "program": "VASP 6.6.1", "settings": {"functional": "TASK"}, "run_in": "TASK", "in_general": "Each meta-GGA is self-consistent on the ground state's structure and magnetic order, without spin–orbit coupling. Against measured gaps, our mean signed errors for s–p semiconductors and for insulators over 4.5 eV were: TASK +0.1 and −0.5 eV, mTASK +0.4 and +0.5, LAK −0.2 and −2.4, HLE17 −0.3 and −1.7, and r²SCAN −0.6 and −2.5. All were low for oxides with empty d shells, and TASK averaged −0.7 in oxides and fluorides. VASP gives the levels, and our own scripts find the band edges. Any check in GPAW calls Libxc through a wrapper of our own for LAK and HLE17, and makes some of its PAW files afresh."}, "values": {"band_gap_in_TASK_in_eV": 2.72, "excess_of_the_least_direct_gap_over_the_band_gap_in_TASK_in_eV": 0}, "structure": {"cell": {"a": 10.424, "b": 5.847, "c": 14.478, "beta": 110.06}, "sites": [["Ba", "4e", 0.0799, 0.2438, 0.4384], ["Ba", "4e", 0.2461, 0.7436, 0.3092], ["In", "4e", 0.0821, 0.2433, 0.1864], ["In", "4e", 0.2729, 0.7496, 0.5701], ["In", "4e", 0.3784, 0.2457, 0.6929], ["In", "4e", 0.4445, 0.2462, 0.4462], ["O", "4e", 0.0089, 0.0175, 0.2677], ["O", "4e", 0.0914, 0.6948, 0.4463], ["O", "4e", 0.1881, 0.0419, 0.6149], ["O", "4e", 0.2155, 0.5069, 0.6543], ["O", "4e", 0.2833, 0.2025, 0.8168], ["O", "4e", 0.367, 0.5755, 0.9803], ["O", "4e", 0.419, 0.0523, 0.065], ["O", "4e", 0.4614, 0.5958, 0.1917]], "relaxed_in": "r²SCAN", "starting_structure": "a calculated one from the Materials Project"}, "notes_on_the_results": {"notes": ["Band gap in TASK, by VASP, on the structure that r²SCAN gave: 2.72 eV, direct, at Γ.", "Band gap in r²SCAN itself, by our DFT code in the ground state: 1.86 eV, direct, at Γ."]}, "run_times": {"this_calculation": ["VASP, TASK ground state and band-edge search (56 atoms, 12 k-points): 2.0 h on 16 vCPUs (AMD EPYC)."]}}